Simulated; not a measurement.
{"formula": "YMgZr2N", "space_group": "P4/mmm", "property": "Bader charges", "method": {"name": "r²SCAN, with Bader's analysis of the density", "program": "our DFT code", "known_error": "In our tests on over 100 crystals, our DFT code's and VASP's mean charges of an element differed by 0.01 e in the median, and by about 0.3 e at most, in perchlorates, where our DFT code's match a calculation with all the electrons."}, "notes": ["A Bader charge is not an oxidation state: in a salt it's usually smaller, and in an alloy it also counts how the atoms share the space.", "Our own script averages the atoms' charges, and gives any maximum of the density on a bond between two like atoms of a non-metal or metalloid to those atoms.", "Electrons between the atoms, as in an electride, count as an atom's unless the density has a maximum there."], "structure": {"cell": {"a": 4.54, "c": 4.817}, "sites": [["Y", "1a", 0, 0, 0], ["Mg", "1c", 0.5, 0.5, 0], ["Zr", "2e", 0, 0.5, 0.5], ["N", "1b", 0, 0, 0.5]], "relaxed_in": "r²SCAN", "starting_structure": "a calculated one from the Alexandria database"}, "values": {"mean_charges_e": {"Y": 1.27, "Mg": 1.12, "Zr": -0.13, "N": -2.14}, "mean_basin_volumes_Å3": {"Y": 17.9, "Mg": 9.5, "Zr": 28.8, "N": 14.2}}, "ground_state": {"method": "r²SCAN", "program": "our DFT code", "energy_above_hull_meV_per_atom": 96, "magnetic_order": "none"}, "run_times": {"this_property": ["Our DFT code, r²SCAN single point with Bader charges (5 atoms, 864 k-points): 14 s on 4 vCPUs (Intel Xeon)."]}}